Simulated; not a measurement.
{"formula": "BiSiTe3", "space_group": "P-31m", "property": "point defect", "of": {"defect": "Te vacancy"}, "method": {"name": "r²SCAN+rVV10 supercell at one k-point, searched from several starting structures in PBEsol, corrected for its size, and set against HSE06's band edges", "program": "VASP 6.6.1, with our DFT code for the band edges and the permittivity, and pydefect 0.10.1 for the correction", "known_error": "Seven anion vacancies' levels were 0.6 eV from measured ones on average; formation energies were 0.5 eV off for Schottky and Frenkel pairs, nearly all in halides, and a like calculation of neutral oxygen vacancies was 0.8 eV off."}, "notes": ["Charges from +2 to −4 were calculated, in a supercell of 50 atoms whose images lie 10.3 Å apart. There, at one mean-value k-point, away from Γ, VASP relaxed 14 defect structures with PBEsol, and then, with r²SCAN+rVV10, the best at each charge that the defect held. A relaxation stops, often at its first step in the second functional, once it is predicted to gain under 4 meV more in the first or 8 meV in the second, and that gain is counted. One that runs out of steps may have up to 50 meV left. The size correction (after Kumagai and Oba) uses a static permittivity of 10 to 34 by axis.", "The remaining notes are on the crystal's structure and ground state.", "The ground state's two gaps alone don't show whether spin–orbit coupling has inverted the bands.", "Without spin–orbit coupling, the gap in r²SCAN+rVV10 of a compound of Pb, Bi or Po can be far wider than the real one, as it is in PbTe and Bi₂Te₃.", "With spin–orbit coupling a gap in r²SCAN+rVV10 is usually too narrow, unless the bands are inverted, so it needn't be nearer the real one than the gap without."], "caution": "Some of these results are doubtful; see the notes after them.", "structure": {"cell": {"a": 7.294, "c": 7.306}, "sites": [["Bi", "2c", "1/3", "2/3", 0], ["Si", "2e", 0, 0, 0.1584], ["Te", "6k", 0.3265, 0, 0.2725]], "relaxed_in": "r²SCAN+rVV10", "starting_structure": "a calculated one, made by putting other elements into a structure from the Materials Project or the Crystallography Open Database and relaxing it with the learned potential PET-OMat"}, "values": {"host_band_gap_eV": 1.18, "stable_charges": [2, 0, -2], "further_charges_may_be_stable": true, "transition_levels": [{"charges": "+2/0", "above_valence_band_eV": 0.09, "below_conduction_band_eV": 1.09}, {"charges": "0/-2", "above_valence_band_eV": 0.73, "below_conduction_band_eV": 0.45}], "formation_energy_with_fermi_level_at_valence_band_top_eV": {"+2": 1.42, "+1": 1.76, "0": 1.6, "-2": 3.06, "-3": 4.41, "-4": 5.91}, "formation_energy_with_fermi_level_in_mid_gap_eV": 1.6, "growth_for_these_energies": {"favours_the_defect": "most", "chemical_potentials_from_elements_at_0_K_eV": {"Te": -0.29}, "in_equilibrium_with": ["elemental Si", "solid Bi₂Te₃ from the Materials Project"]}, "opposite_growth": {"chemical_potentials_from_elements_at_0_K_eV": {"Te": 0.0}, "in_equilibrium_with": ["elemental Te"], "adds_to_formation_energy_eV": 0.29}, "capture_of_a_carrier": {"charge_before": 2, "captures": "electron", "zero_phonon_line_eV": 0.84, "relaxation_energy_eV": 0.7, "mean_phonon_energy_meV": 9, "huang_rhys_factor": 77.6, "classical_barrier_to_nonradiative_capture_eV": 0.01, "emission_peak_if_radiative_eV": null, "emission_width_at_300_K_eV": null}}, "ground_state": {"method": "r²SCAN+rVV10", "program": "our DFT code", "energy_above_hull_meV_per_atom": 0, "magnetic_order": "none"}, "notes_on_the_results": {"notes": ["Aligned by the mean electrostatic potential, HSE06's valence-band top lies 0.16 eV below r²SCAN+rVV10's, and its conduction-band bottom 0.08 eV above r²SCAN+rVV10's, whose gap is 0.94 eV with the supercell's settings. These values leave out spin–orbit coupling, which narrows the ground state's gap by 0.71 eV. Unless it is said below, a deep level stays put while those edges move, so its depth changes by that edge's shift.", "The level (+2/0) takes more than one electron at once (negative U), and there the charge +1 lies 0.25 eV higher. The level (0/−2) is where those two charges cross, but the charge −1 may be stable between them, since its hole might trap itself in so polar a crystal, and no distortion that would trap it was calculated. The charge of 0 may not be stable at all, since the state at a charge of −1 may lie lower.", "At a charge of 0, its nearest Si (at first 2.52 Å away) moves about 0.45 Å inwards. At a charge of +2, one Si atom nearby moves 1.0 Å away from the site, and then has 1 Si at 2.27 Å and 3 Te at 2.48 to 2.74 Å. At a charge of −2, its nearest Si (at first 2.52 Å away) moves about 0.4 Å inwards, and two Bi have formed a bond of 3.24 Å.", "At a charge of −4 it or the atoms near it can rearrange, but the best such structure that was found misses being stable by 0.50 eV where it comes nearest: one Bi atom nearby moves 1.0 Å towards the site, and then has 2 Si at 2.89 to 3.49 Å, 3 Te at 3.00 to 3.45 Å and 1 Bi at 3.18 Å, while one other Bi atom moves 0.5 Å.", "At a charge of +2 the defect can capture an electron from the conduction-band bottom, which frees 0.84 eV. The atoms then move, by 9.5 amu^½ Å in mass-weighted distance, and give 0.70 eV to phonons, so the emission peaks at 0.14 eV. Of that relaxation, 0.02 eV is the correction for the cell's size, mostly for the ions' polarisation beyond it. The motion and its forces are only those within the cell. By the forces that set off that motion, the phonons' mean energy is 9 meV, and so the Huang–Rhys factor is 78. That makes the band 0.19 eV wide at half its height in the cold, and 0.45 eV at 300 K. The two states' parabolas cross 0.01 eV up, which is the classical barrier to capture without light. Any error in HSE06's gap passes into these energies. This capture is at the level (+2/+1), 0.34 eV above the valence-band top and 0.84 eV below the conduction-band bottom. That isn't among the levels above, since the state at a charge of +1 misses being stable by 0.25 eV where it comes nearest. In that state, with one unpaired electron and 34% of the atoms' spin on one Si, its nearest Si (at first 2.52 Å away) moves about 0.1 Å inwards. Stiff modes rule the phonons' mean energy, so the Huang–Rhys factor is a lower bound. By these energies so much of what the capture frees goes to phonons that it would hardly give light, so its peak and width are only for information. In our tests in GaN, this method's emission peaks were 0.15 to 0.9 eV too low.", "That near the valence-band top, and at so high a charge, (+2/0) may not lie in the gap at all, given the error of the correction for the cell's size.", "These further numbers aren't settled. A state at a charge of −1 isn't counted, since a carrier might trap itself more deeply. If it is counted, then by r²SCAN+rVV10's own states, at +2, +1, 0, −1, −2, −3 and −4, the metastable (−1/−2) lies 0.52 eV below the conduction-band bottom.", "The size correction reaches 1.7 eV, so the energy at a charge of −4 is less sure. The level (+2/0) lies inside r²SCAN's own valence band, and would leave the gap if it moved with that edge to HSE06's. Only the nearest neighbours are listed, so longer bonds may be left out."]}, "run_times": {"this_property": ["Our DFT code, r²SCAN single point, 2 runs (10 atoms): 8 s (4×4×4 k-mesh) and 16 s (5×5×5 k-mesh) on 4 vCPUs (Intel Xeon).", "Our DFT code, r²SCAN single point with band energies, 3 runs (10 atoms, 4×4×4 k-mesh): from 8 s (bands at 10 k-points) to 12 s (bands at 34 k-points) on 4 vCPUs, summing to 29 s.", "Our DFT code, HSE06 single point with band energies (10 atoms, 4×4×4 k-mesh, bands at 2 k-points): 2.0 min on 16 vCPUs (Intel Xeon).", "Our DFT code, r²SCAN DFPT Γ-point phonons, permittivity and Born charges with their ground state (10 atoms, 81 k-points, 375-point k-mesh for the density and further k-points of its own for the field's response): 5.4 min on 4 vCPUs (AMD EPYC).", "pydefect, finite-size charge corrections, 20 runs: 3 s each on 4 vCPUs (AMD EPYC), summing to 60 s.", "Its runs, timed or not, include those on the perfect crystal, and any on an element, but not those behind its hull of competing phases."]}}